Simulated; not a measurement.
{"formula": "Bi2CuSbO6", "space_group": "P2_1/c", "property": "infrared spectrum", "method": {"name": "r²SCAN, from the harmonic vibrations at Γ and the Born charges", "program": "dft", "known_error": "In our tests of r²SCAN on 200 measured infrared and Raman lines of 41 crystals, half of the frequencies were within 1.6% and nine in ten within 7%, soft ones worst, but no intensity was compared with a measurement."}, "notes": ["By symmetry, the optical modes are 12Ag + 12Bg, seen in Raman spectra alone; and 17Au + 16Bu, seen in infrared spectra alone.", "Only a few kinds of bond are examined in naming a mode's motion, so it may also stretch others.", "The lines are at their harmonic, transverse frequencies. Stability away from Γ wasn't calculated. Intensities are areas, averaged over directions and for a mole of the formula as it's written. A relative one has the largest as 100, and is null where symmetry forbids the line. Brackets give the direction of the field that is absorbed. Only the main shares of the kinetic energy are given.", "The values leave out spin–orbit coupling.", "The remaining notes are on the crystal's structure and ground state.", "r²SCAN binds monovalent Cu in oxides too weakly against divalent Cu and the metal, by about 0.1 eV for each Cu atom in our test against measurement. So it makes Cu₂O unstable against CuO and Cu, though the real one is stable.", "r²SCAN puts Cu's and Ag's filled d levels too high, so such a compound's gap is typically 0.8 to 1.5 eV too narrow, and can close.", "With spin–orbit coupling a gap in r²SCAN is usually too narrow, so it needn't be nearer the real one than the gap without."], "caution": "Some of these results are doubtful; see the notes after them.", "values": {"infrared_active_lines": 33, "strongest_line_cm-1": 440, "its_intensity_km_per_mol": 829, "total_intensity_km_per_mol": 9180, "highest_polar_longitudinal_frequency_cm-1": 645, "lines": [{"frequency_cm-1": 22, "symmetry": "Bu (⊥ b)", "relative_intensity": 23, "raman_active": false, "kinetic_energy": "Cu 46%, Bi 30%"}, {"frequency_cm-1": 36, "symmetry": "Au (∥ b)", "relative_intensity": 3, "raman_active": false, "kinetic_energy": "Bi 73%, Cu 19%"}, {"frequency_cm-1": 41, "symmetry": "Au (∥ b)", "relative_intensity": 0, "raman_active": false, "kinetic_energy": "Bi 63%, Cu 17%"}, {"frequency_cm-1": 73, "symmetry": "Bu (⊥ b)", "relative_intensity": 62, "raman_active": false, "kinetic_energy": "Cu 41%, Bi 26%, O 18%"}, {"frequency_cm-1": 74, "symmetry": "Au (∥ b)", "relative_intensity": 0, "raman_active": false, "kinetic_energy": "Cu 79%, Bi 19%"}, {"frequency_cm-1": 75, "symmetry": "Bg", "relative_intensity": null, "raman_active": true, "kinetic_energy": "Bi 99%"}, {"frequency_cm-1": 75, "symmetry": "Ag", "relative_intensity": null, "raman_active": true, "kinetic_energy": "Bi 98%"}, {"frequency_cm-1": 86, "symmetry": "Bu (⊥ b)", "relative_intensity": 0, "raman_active": false, "kinetic_energy": "Bi 57%, Cu 34%"}, {"frequency_cm-1": 97, "symmetry": "Au (∥ b)", "relative_intensity": 0, "raman_active": false, "kinetic_energy": "Cu 73%, Bi 16%"}, {"frequency_cm-1": 99, "symmetry": "Ag", "relative_intensity": null, "raman_active": true, "kinetic_energy": "Bi 98%"}, {"frequency_cm-1": 100, "symmetry": "Bg", "relative_intensity": null, "raman_active": true, "kinetic_energy": "Bi 95%"}, {"frequency_cm-1": 102, "symmetry": "Bu (⊥ b)", "relative_intensity": 18, "raman_active": false, "kinetic_energy": "Cu 68%, Bi 17%"}, {"frequency_cm-1": 118, "symmetry": "Ag", "relative_intensity": null, "raman_active": true, "kinetic_energy": "Bi 93%"}, {"frequency_cm-1": 125, "symmetry": "Au (∥ b)", "relative_intensity": 1, "raman_active": false, "kinetic_energy": "Sb 41%, Cu 34%, O 16%"}, {"frequency_cm-1": 148, "symmetry": "Bg", "relative_intensity": null, "raman_active": true, "kinetic_energy": "Bi 85%"}, {"frequency_cm-1": 149, "symmetry": "Bu (⊥ b)", "relative_intensity": 43, "raman_active": false, "kinetic_energy": "O 40%, Sb 28%, Bi 18%"}, {"frequency_cm-1": 160, "symmetry": "Au (∥ b)", "relative_intensity": 76, "raman_active": false, "kinetic_energy": "O 33%, Sb 30%, Bi 30%"}, {"frequency_cm-1": 162, "symmetry": "Bu (⊥ b)", "relative_intensity": 30, "raman_active": false, "kinetic_energy": "Sb 45%, O 36%"}, {"frequency_cm-1": 170, "symmetry": "Au (∥ b)", "relative_intensity": 0, "raman_active": false, "kinetic_energy": "O 51%, Sb 30%, Bi 16%"}, {"frequency_cm-1": 180, "symmetry": "Bg", "relative_intensity": null, "raman_active": true, "kinetic_energy": "O 90%"}, {"frequency_cm-1": 201, "symmetry": "Bu (⊥ b)", "relative_intensity": 47, "raman_active": false, "kinetic_energy": "Cu 38%, O 36%, Sb 18%"}, {"frequency_cm-1": 214, "symmetry": "Bg", "relative_intensity": null, "raman_active": true, "kinetic_energy": "O 93%"}, {"frequency_cm-1": 216, "symmetry": "Au (∥ b)", "relative_intensity": 0, "raman_active": false, "kinetic_energy": "O 81%"}, {"frequency_cm-1": 220, "symmetry": "Ag", "relative_intensity": null, "raman_active": true, "kinetic_energy": "O 94%"}, {"frequency_cm-1": 237, "symmetry": "Au (∥ b)", "relative_intensity": 0, "raman_active": false, "kinetic_energy": "Sb 43%, Cu 34%, O 19%"}, {"frequency_cm-1": 240, "symmetry": "Ag", "relative_intensity": null, "raman_active": true, "kinetic_energy": "O 98%"}, {"frequency_cm-1": 260, "symmetry": "Bu (⊥ b)", "relative_intensity": 71, "raman_active": false, "kinetic_energy": "O 76%"}, {"frequency_cm-1": 285, "symmetry": "Bu (⊥ b)", "relative_intensity": 86, "raman_active": false, "kinetic_energy": "O 53%, Sb 40%"}, {"frequency_cm-1": 291, "symmetry": "Ag", "relative_intensity": null, "raman_active": true, "kinetic_energy": "O 100%"}, {"frequency_cm-1": 292, "symmetry": "Au (∥ b)", "relative_intensity": 62, "raman_active": false, "kinetic_energy": "O 76%, Sb 16%"}, {"frequency_cm-1": 301, "symmetry": "Bg", "relative_intensity": null, "raman_active": true, "kinetic_energy": "O 100%"}, {"frequency_cm-1": 306, "symmetry": "Bu (⊥ b)", "relative_intensity": 1, "raman_active": false, "kinetic_energy": "O 90%"}, {"frequency_cm-1": 311, "symmetry": "Ag", "relative_intensity": null, "raman_active": true, "kinetic_energy": "O 99%"}, {"frequency_cm-1": 316, "symmetry": "Au (∥ b)", "relative_intensity": 47, "raman_active": false, "kinetic_energy": "O 82%"}, {"frequency_cm-1": 321, "symmetry": "Bu (⊥ b)", "relative_intensity": 79, "raman_active": false, "kinetic_energy": "O 63%, Sb 33%"}, {"frequency_cm-1": 324, "symmetry": "Au (∥ b)", "relative_intensity": 51, "raman_active": false, "kinetic_energy": "O 66%, Sb 28%"}, {"frequency_cm-1": 351, "symmetry": "Bg", "relative_intensity": null, "raman_active": true, "kinetic_energy": "O 99%"}, {"frequency_cm-1": 392, "symmetry": "Ag", "relative_intensity": null, "raman_active": true, "kinetic_energy": "O 99%"}, {"frequency_cm-1": 396, "symmetry": "Bg", "relative_intensity": null, "raman_active": true, "kinetic_energy": "O 100%"}, {"frequency_cm-1": 402, "symmetry": "Bu (⊥ b)", "relative_intensity": 70, "raman_active": false, "kinetic_energy": "O 78%, Sb 16%"}, {"frequency_cm-1": 404, "symmetry": "Ag", "relative_intensity": null, "raman_active": true, "kinetic_energy": "O 99%"}, {"frequency_cm-1": 416, "symmetry": "Au (∥ b)", "relative_intensity": 8, "raman_active": false, "kinetic_energy": "O 90%"}, {"frequency_cm-1": 429, "symmetry": "Bg", "relative_intensity": null, "raman_active": true, "kinetic_energy": "O 99%"}, {"frequency_cm-1": 440, "symmetry": "Bu (⊥ b)", "relative_intensity": 100, "raman_active": false, "kinetic_energy": "O 86%"}, {"frequency_cm-1": 453, "symmetry": "Au (∥ b)", "relative_intensity": 0, "raman_active": false, "kinetic_energy": "O 89%"}, {"frequency_cm-1": 488, "symmetry": "Ag", "relative_intensity": null, "raman_active": true, "kinetic_energy": "O 100%", "motion": "stretches Sb–O"}, {"frequency_cm-1": 521, "symmetry": "Ag", "relative_intensity": null, "raman_active": true, "kinetic_energy": "O 100%", "motion": "stretches Sb–O"}, {"frequency_cm-1": 552, "symmetry": "Au (∥ b)", "relative_intensity": 32, "raman_active": false, "kinetic_energy": "O 87%", "motion": "stretches Sb–O"}, {"frequency_cm-1": 553, "symmetry": "Bg", "relative_intensity": null, "raman_active": true, "kinetic_energy": "O 100%", "motion": "stretches Sb–O"}, {"frequency_cm-1": 559, "symmetry": "Bu (⊥ b)", "relative_intensity": 79, "raman_active": false, "kinetic_energy": "O 89%", "motion": "stretches Sb–O"}, {"frequency_cm-1": 562, "symmetry": "Bg", "relative_intensity": null, "raman_active": true, "kinetic_energy": "O 100%", "motion": "stretches Sb–O"}, {"frequency_cm-1": 568, "symmetry": "Au (∥ b)", "relative_intensity": 72, "raman_active": false, "kinetic_energy": "O 90%", "motion": "stretches Sb–O"}, {"frequency_cm-1": 574, "symmetry": "Bu (⊥ b)", "relative_intensity": 6, "raman_active": false, "kinetic_energy": "O 93%", "motion": "stretches Sb–O"}, {"frequency_cm-1": 595, "symmetry": "Au (∥ b)", "relative_intensity": 8, "raman_active": false, "kinetic_energy": "O 92%", "motion": "stretches Sb–O and Cu–O"}, {"frequency_cm-1": 595, "symmetry": "Bu (⊥ b)", "relative_intensity": 30, "raman_active": false, "kinetic_energy": "O 93%", "motion": "stretches Sb–O"}, {"frequency_cm-1": 637, "symmetry": "Ag", "relative_intensity": null, "raman_active": true, "kinetic_energy": "O 100%", "motion": "stretches Sb–O"}, {"frequency_cm-1": 639, "symmetry": "Bg", "relative_intensity": null, "raman_active": true, "kinetic_energy": "O 99%", "motion": "stretches Sb–O"}]}, "structure": {"cell": {"a": 5.828, "b": 6.482, "c": 9.003, "beta": 126.53}, "sites": [["Bi", "4e", 0.257, 0.0576, 0.756], ["Cu", "2a", 0, 0, 0], ["Sb", "2d", 0.5, 0, 0.5], ["O", "4e", 0.1549, 0.1194, 0.4582], ["O", "4e", 0.3316, 0.7179, 0.4405], ["O", "4e", 0.362, 0.0478, 0.2347]], "relaxed_in": "r²SCAN", "starting_structure": "a calculated one from the Alexandria database"}, "ground_state": {"method": "r²SCAN", "program": "dft", "energy_above_hull_meV_per_atom": 99, "magnetic_order": "none"}, "notes_on_the_results": {"notes": ["The second strongest line, at 285 cm⁻¹, is 86% as strong as the strongest, so a small error could make them change places.", "The Born charges, as means over directions and each element's atoms, are 4.83 for Bi, 0.95 for Cu, 4.82 for Sb and −2.57 for O. A line's dipole needn't follow from the mean Born charges, since their principal values run from 0.39 to 1.42 for Cu and from −3.69 to −1.56 for O.", "The polar mode at 22 cm⁻¹ is so soft that a small error in the forces would move it far."]}, "run_times": {"this_property": ["r²SCAN DFPT Γ-point phonons, permittivity and Born charges with their ground state (20 atoms, 54 k-points, further k-points of its own for the field's response): 2.1 min on 16 vCPUs (Intel Xeon).", "r²SCAN DFPT Γ-point phonons with their ground state (20 atoms, 224 k-points): 2.3 min on 16 vCPUs (AMD EPYC).", "Together these used 70 vCPU-minutes."]}}